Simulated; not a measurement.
{"title": "Surface group's replacement, on hydroxylated bixbyite In₂O₃(111), with 3.4 bridging OH per nm²: HCOOH replaces a surface OH with O₂CH, releasing H₂O", "sort": "surface group's replacement", "process": "Steps of this sort occur in a surface's treatment before or during atomic layer deposition. These molecules and this surface are one of many combinations that were calculated for comparison, and need not be a working process.", "equation": "OH* + HCOOH → O₂CH* + H₂O", "notation": "A star marks what is bound to the surface.", "surface": "hydroxylated bixbyite In₂O₃(111), with 3.4 bridging OH per nm²", "molecules": ["HCOOH, formic acid", "H₂O, water"], "series": [{"series": "on several surfaces: HCOOH replaces a surface OH with O₂CH, releasing H₂O", "what_changes": "the surface", "here": "hydroxylated bixbyite In₂O₃(111), with 3.4 bridging OH per nm²"}, {"series": "on hydroxylated bixbyite In₂O₃(111), with 3.4 bridging OH per nm²: HY replaces a surface OH with Y, releasing H₂O", "what_changes": "the molecule HY", "here": "HCOOH"}], "method": {"slab": "The slab was cut from the bulk crystal, with 3 trilayers, of which the lowest is held. Water was split on it, at places that were sought with the learned potential PET-MAD and ranked in r²SCAN+rVV10. Its back has the same ending, which is held too. The cell has r²SCAN+rVV10's own lattice constants. For this record DFT relaxed all but the 49 held atoms of the slab's 138 (In₄₈H₁₂O₇₈), in a periodic cell of 14.32 by 14.32 Å at 120° (1.78 nm²) that is 27.5 Å high.", "dft": "Plane-wave PAW DFT in our DFT code, with a cutoff of 540 eV (around which the plane waves fade out), the Γ point alone, Gaussian smearing of 0.01 eV and a dipole correction. Each gas is one molecule in a box, at the same cutoff. Structures were converged on r²SCAN+rVV10's own forces, to 0.03 eV/Å unless a doubt says otherwise, by our optimiser, in which a learned potential only chooses the next point. Each energy is then a single point with a search for lower electronic states, magnetic ones included. The values in HSE06-D3(BJ), rev-vdW-DF2, RPBE and ωB97M-V are such single points on r²SCAN+rVV10's structures, and not those methods' own minima or saddles. RPBE has no dispersion term, so can put a state that dispersion binds, as it does a large adsorbed molecule, far too high.", "search": "Paths were searched with the potential PET-MAD (PET-MAD-S 1.6, learned from r²SCAN without spin), with D3(BJ) added. From 4 choices of reacting atoms it relaxed 224 poses with the bonds half made, tried to climb from 32 of them to saddles, and drove the bonds from 20 other starts, and found 20 paths, repeats included. The choices were of these sorts: in place of an OH bonded to two In, with the molecule's hydrogen going straight to the OH; in place of an OH bonded to two In, with the acid's other oxygen binding. A second learned potential made 144 further searches for saddles and relaxed 200 poses of the adsorbed gas. One of the lowest paths was then tried in DFT. A lower path, or another reaction altogether, may exist. Any barrier between the gas and the path's start wasn't searched for in DFT.", "zero_point_terms": "They are harmonic, from the vibrations of 19 atoms at and around the reacting bonds, with all the others held. Each is for r²SCAN+rVV10's own states, and needn't suit a method whose value is between others."}, "known_errors": ["This sort of step hasn't been checked against measurements. Where 17 of our saddles' energies from the gas were set against experiments, mostly for small molecules on silicon and metals, r²SCAN+rVV10 was off by 0.38 eV on average (70% of their mean size), and too low in 16. On the same structures the error was 0.30 eV (55%) in rev-vdW-DF2, 0.28 eV (51%) in RPBE.", "In 97 random steps of this kind, searched with one potential, a second search with twice the tries found a path more than 0.1 eV lower, or one with no barrier, in 16, where barriers averaged 0.9 eV. Three slower ones hadn't ended, and neither search can find a mechanism that wasn't among its routes.", "On our structures, mostly of non-metals, VASP's single points repeated 133 of r²SCAN+rVV10's barriers to 0.008 eV on average (1% of their mean size), and 159 reaction energies to 0.012 eV (1%). A finer k-mesh moved such values by under 0.01 eV on average (under 1%), and by 0.17 eV at most.", "Energies are electronic ones, extrapolated to no smearing, with no zero-point, thermal or entropy terms and no spin–orbit coupling. They hold for this slab and coverage, and the slab's size wasn't varied for this case."], "doubts": ["Some of these results are doubtful; see the notes after them."], "reacting_bonds": {"site_and_mechanism": "in place of an OH bonded to two In, with the acid's other oxygen binding", "bonds_to_form": ["H142–O130", "In115–O141"], "bonds_to_break": ["O139–H142"], "bonds_free_to_break_or_stay": ["In109–O130", "In115–O130"]}, "outcome": "No barrier was found along this path. DFT followed it downhill to the reacted state. It starts 0.27 eV below the reactants apart, with the gas's nearest atom 2.5 Å from one of the surface's. That took a rough scan of the bonds' lengths out of a shallow minimum, which rose by no more than 0.01 eV. The gas can also stay whole, as the adsorbed complex, and the barrier from that is unknown. The path's largest rise is from the path's end to the products apart.", "values": [{"quantity": "barrier from the path's start to its end"}, {"quantity": "largest rise"}, {"quantity": "adsorption energy", "definition": "The energy of the adsorbed complex less that of the reactants apart. It's negative where the gas binds, before it reacts. Only places near the reacting sites were searched.", "eV": {"r²SCAN+rVV10": -0.95, "HSE06-D3(BJ)": -0.9, "rev-vdW-DF2": -0.8, "RPBE": -0.27, "ωB97M-V": -0.87}, "agreement": "The slab's 4 methods with dispersion agree on the sign, and span 0.15 eV, or 16% of r²SCAN+rVV10's value. RPBE, without dispersion, has the same sign as r²SCAN+rVV10.", "zero_point_term_to_add_eV": {"r²SCAN+rVV10": 0.04}}, {"quantity": "reaction energy"}, {"quantity": "reaction energy to the lowest product found"}, {"quantity": "reaction energy before anything leaves"}, {"quantity": "desorption energy of what leaves"}], "states": {"about": "All of these are r²SCAN+rVV10's, unless a key names another method. An atom's number is its place in the cell, and a bonded neighbour is any atom within about 1.3 times the sum of the covalent radii, which at a saddle can be a mere contact. Energies count from the surface before the step, with any arriving gas far away. Stiff vibrations are the harmonic ones above 1300 cm⁻¹, of the atoms around the reacting bonds alone. A slab's gap and edges are those of the whole thin slab at its k-points, surface states and underside included, so they aren't the material's own. Where a molecule has no bound empty level, its LUMO is a state of its box. The dipole is the whole cell's, and is positive where its positive end is on top.", "in_order": [{"state": "the surface before the step", "is": "a minimum", "lengths_Å": {"In109–O130": 2.29, "In115–O130": 2.25}, "stiff_vibrations_per_cm": [3812, 3833], "bonded_neighbours_Å": {"In109": "O118 2.16, O95 2.17, O122 2.21, O84 2.24, O99 2.27, O130 2.29", "In115": "O95 2.09, O96 2.15, O124 2.17, O130 2.25, O92 2.28, O128 2.31", "O130": "H138 0.96, In115 2.25, In109 2.29"}, "bader_charges_e": {"In109": 1.97, "In115": 1.97, "O130": -1.25}, "gap_eV": {"r²SCAN+rVV10": 1.77, "HSE06-D3(BJ)": 2.74}, "band_edges_from_the_vacuum_eV": {"r²SCAN+rVV10": {"highest_filled": -5.77, "lowest_empty": -4.0}, "HSE06-D3(BJ)": {"highest_filled": -6.43, "lowest_empty": -3.69}}, "dipole_e_Å": 0.02}, {"state": "the arriving gas", "is": "a molecule of CH₂O₂", "lengths_Å": {"O139–H142": 0.97}, "stiff_vibrations_per_cm": [1303, 1405, 1809, 3031, 3708], "bonded_neighbours_Å": {"O139": "H142 0.97, C140 1.34", "O141": "C140 1.20", "H142": "O139 0.97"}, "bader_charges_e": {"O139": -1.15, "O141": -1.21, "H142": 0.59}, "homo_lumo_gap_eV": {"r²SCAN+rVV10": 6.06, "HSE06-D3(BJ)": 7.47}}, {"state": "the adsorbed complex", "is": "a minimum off the path, the lowest that was found with the gas whole, which may lie at another site", "energy_eV": -0.95, "lengths_Å": {"O139–H142": 1.04, "H142–O130": 1.52, "O141–In115": 3.09}, "stiff_vibrations_per_cm": [1405, 1469, 1697, 2487, 3010, 3736, 3801], "bonded_neighbours_Å": {"In115": "O95 2.09, O96 2.16, O124 2.17, O92 2.25, O128 2.28, O130 2.34", "O130": "H138 0.96, In115 2.34, In109 2.37", "O139": "H142 1.04, C140 1.30", "O141": "C140 1.22", "H142": "O139 1.04"}, "bader_charges_e": {"In115": 1.97, "O130": -1.24, "O139": -1.23, "O141": -1.27, "H142": 0.65, "sum over the atoms from the gas": -0.07}, "gap_eV": {"r²SCAN+rVV10": 1.78, "HSE06-D3(BJ)": 2.75}, "dipole_e_Å": -0.23}, {"state": "the path's start", "is": "no minimum, but the point from which DFT's free relaxation began, as the potential's search placed it", "energy_eV": -0.27, "lengths_Å": {"H142–O130": 2.77, "In115–O141": 4.82, "O139–H142": 0.97, "In109–O130": 2.36, "In115–O130": 2.27}}, {"state": "the path's end", "is": "a minimum", "energy_eV": -1.63, "lengths_Å": {"H142–O130": 0.97, "In115–O141": 2.24, "O139–H142": 1.88, "In109–O130": 2.32, "In115–O130": 4.35}, "stiff_vibrations_per_cm": [1371, 1407, 1595, 1658, 2942, 3471, 3580, 3819], "bonded_neighbours_Å": {"In109": "O95 2.13, O84 2.16, O118 2.16, O122 2.18, O99 2.29, O130 2.32", "In115": "O95 2.11, O96 2.13, O124 2.16, O92 2.21, O141 2.24, O128 2.35", "O130": "H142 0.97, H138 0.98, In109 2.32", "O139": "C140 1.26, In104 2.29", "O141": "C140 1.25, In115 2.24", "H142": "O130 0.97"}, "bader_charges_e": {"In109": 1.95, "In115": 1.98, "O130": -1.21, "O139": -1.28, "O141": -1.27, "H142": 0.61}, "gap_eV": {"r²SCAN+rVV10": 1.79, "HSE06-D3(BJ)": 2.76}, "dipole_e_Å": -0.11, "other_bonds_since_the_reactants": "In104–O139 formed"}, {"state": "the surface after the step", "is": "a minimum", "lengths_Å": {"In115–O141": 2.22}, "stiff_vibrations_per_cm": [1373, 1411, 1608, 2952, 3816], "bonded_neighbours_Å": {"In109": "O118 2.10, O95 2.13, O84 2.13, O122 2.17, O99 2.25", "In115": "O95 2.11, O96 2.13, O124 2.16, O141 2.22, O92 2.22, O128 2.32", "O139": "C140 1.25, In104 2.22", "O141": "C140 1.26, In115 2.22"}, "bader_charges_e": {"In109": 1.91, "In115": 1.99, "O139": -1.26, "O141": -1.28}, "gap_eV": {"r²SCAN+rVV10": 1.77, "HSE06-D3(BJ)": 2.74}, "band_edges_from_the_vacuum_eV": {"r²SCAN+rVV10": {"highest_filled": -5.89, "lowest_empty": -4.11}, "HSE06-D3(BJ)": {"highest_filled": -6.56, "lowest_empty": -3.82}}, "dipole_e_Å": -0.13, "other_bonds_since_the_reactants": "In104–O139 formed"}, {"state": "the leaving gas", "is": "a molecule of H₂O", "lengths_Å": {"H142–O130": 0.96}, "stiff_vibrations_per_cm": [1642, 3810, 3913], "bonded_neighbours_Å": {"O130": "H138 0.96, H142 0.96", "H142": "O130 0.96"}, "bader_charges_e": {"O130": -1.13, "H142": 0.57}, "homo_lumo_gap_eV": {"r²SCAN+rVV10": 7.22, "HSE06-D3(BJ)": 7.97}}]}, "structures": {"about": "Positions in Å of the reacting groups and the atoms that hold them, with the vacuum along +z. The slab is periodic in its plane, so two bonded atoms may be printed a cell apart. The minima and saddles are r²SCAN+rVV10's.", "the path's start": "O84 6.88 0.05 12.14; O92 12.64 0.94 13.32; O95 9.14 0.84 13.47; O96 10.76 -1.74 13.52; O99 7.55 -2.19 13.85; In104 9.27 -3.34 13.95; In109 7.34 0.00 14.34; In115 10.84 0.18 14.49; O118 5.38 -0.79 14.77; O122 7.06 2.12 14.90; O124 10.88 2.28 15.05; O128 12.61 -0.93 15.43; O130 9.11 -0.38 15.85; H138 9.01 0.29 16.54; O139 9.79 -1.20 19.36; C140 11.04 -0.97 19.78; O141 12.00 -0.83 19.06; H142 9.79 -1.24 18.39; H143 11.07 -0.92 20.87", "the path's end": "O84 6.86 0.07 12.12; O92 12.69 0.95 13.28; O95 9.08 0.72 13.66; O96 10.80 -1.73 13.50; O99 7.47 -2.14 13.80; In104 9.26 -3.26 14.07; In109 7.14 0.07 14.26; In115 10.97 0.18 14.42; O118 5.24 -0.82 14.79; O122 7.00 2.16 14.85; O124 10.92 2.28 14.97; O128 12.79 -0.99 15.33; O130 7.21 -0.53 16.50; H138 6.25 -0.70 16.38; O139 9.16 -2.47 16.21; C140 9.84 -1.64 16.86; O141 10.37 -0.58 16.44; H142 7.63 -1.40 16.46; H143 9.97 -1.84 17.93"}, "notes_on_the_results": {"doubts": ["The old group bridged, but at the path's end O141 has no bond to In109. "]}, "run_times": ["search for the step's paths with the learned potential PET-MAD and D3(BJ) (143 atoms): 5,809 s on 16 vCPUs (AMD EPYC).", "first guesses at the step's saddles with the learned potential PET-MAD and D3(BJ) (143 atoms): 411 s on 16 vCPUs (AMD EPYC).", "searches for saddles and their ends with a learned potential, and not DFT, 3 runs (143 atoms): 53 to 219 s each on one shared H100.", "turning groups about their bonds, with no energies: 3 s on 4 vCPUs (AMD EPYC).", "relaxations with a learned potential, and not DFT, 2 runs (140 to 143 atoms): 29 to 51 s each on one shared H100.", "checks of the proposed structures with the learned potential PET-MAD and D3(BJ), 2 runs (143 atoms): 39 to 287 s each on 8 vCPUs (Intel Xeon).", "r²SCAN+rVV10 relaxation in our DFT code, with the learned potential PET-MAD choosing the steps, 11 runs (138 to 143 atoms): 72 to 269 s each on 16 vCPUs (AMD EPYC, Intel Xeon).", "r²SCAN+rVV10 single point in our DFT code, with a search for lower electronic states, 13 runs (138 to 143 atoms): 74 to 304 s each on 16 vCPUs (AMD EPYC, Intel Xeon, Intel Xeon 6975P-C).", "r²SCAN+rVV10 relaxation of a molecule in our DFT code, with the learned potential PET-MAD choosing the steps, 2 runs (3 to 5 atoms): 24 to 35 s each on 8 vCPUs (AMD EPYC, Intel Xeon).", "r²SCAN+rVV10 single point of a molecule in our DFT code, with a search for lower electronic states, 2 runs (3 to 5 atoms): 16 to 36 s each on 8 vCPUs (AMD EPYC, Intel Xeon).", "r²SCAN+rVV10 search for saddles and their ends in our DFT code, with the learned potential PET-MAD choosing the steps (143 atoms): 1,526 s on 16 vCPUs (Intel Xeon).", "search for the lowest product with the learned potential PET-MAD and D3(BJ) (143 atoms): 467 s on 16 vCPUs (AMD EPYC).", "rev-vdW-DF2 single point in our DFT code, with a search for lower electronic states, 2 runs (138 to 140 atoms): 68 to 118 s each on 16 vCPUs (AMD EPYC, AMD EPYC 9755).", "RPBE single point in our DFT code, with a search for lower electronic states, 2 runs (138 to 140 atoms): 53 to 70 s each on 16 vCPUs (AMD EPYC, Intel Xeon 6975P-C).", "HSE06-D3(BJ) single point in our DFT code, with a search for lower electronic states (140 atoms): 19 s on one H100.", "ωB97M-V single point in our DFT code, with a search for lower electronic states (140 atoms): 38 s on one H100.", "rev-vdW-DF2 single point of a molecule in our DFT code, with a search for lower electronic states, 2 runs (3 to 5 atoms): 10 s each on 8 vCPUs (AMD EPYC).", "RPBE single point of a molecule in our DFT code, with a search for lower electronic states, 2 runs (3 to 5 atoms): 7 to 13 s each on 8 vCPUs (AMD EPYC, AMD EPYC 9755).", "HSE06-D3(BJ) single point of a molecule in our DFT code, with a search for lower electronic states, 2 runs (3 to 5 atoms): 13 to 16 s each on 8 vCPUs (AMD EPYC, AMD EPYC 9755).", "ωB97M-V single point of a molecule in our DFT code, with a search for lower electronic states, 2 runs (3 to 5 atoms): 42 to 54 s each on 8 vCPUs (AMD EPYC, AMD EPYC 9755).", "HSE06-D3(BJ) single point in our DFT code, with a search for lower electronic states (138 atoms): 20 s on one H200.", "ωB97M-V single point in our DFT code, with a search for lower electronic states (138 atoms): 40 s on one H200.", "rev-vdW-DF2 single points on 3 structures in our DFT code, with a search for lower electronic states (143 atoms): 605 s on 16 vCPUs (Intel Xeon Platinum 8175M).", "RPBE single points on 3 structures in our DFT code, with a search for lower electronic states (143 atoms): 331 s on 16 vCPUs (Intel Xeon).", "HSE06-D3(BJ) single points on 3 structures in our DFT code, with a search for lower electronic states (143 atoms): 56 s on one H100.", "ωB97M-V single points on 3 structures in our DFT code, with a search for lower electronic states (143 atoms): 119 s on one H100.", "r²SCAN+rVV10 force constants by finite differences in our DFT code, 4 runs (138 to 143 atoms): 1,675 to 2,117 s each on 16 vCPUs (AMD EPYC, AMD EPYC 9755, Intel Xeon, Intel Xeon 6975P-C).", "r²SCAN+rVV10 force constants by finite differences in our DFT code, 2 runs (3 to 5 atoms): 45 to 65 s each on 8 vCPUs (AMD EPYC, AMD EPYC 9755)."]}